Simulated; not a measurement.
{"formula": "Ni5GeAs2", "space_group": "Immm", "property": "plasma frequency and Fermi velocity", "method": {"name": "r²SCAN", "program": "The DFT code and BoltzTraP2 26.3.1", "known_error": "In our tests on 28 metals, its plasma frequencies missed the measured ones by 13% in the median and were mostly too high, most of all in the magnets Fe and FeSn, at 1.7 and 2.6 times the measured."}, "notes": ["BoltzTraP2 interpolated the bands from 903 irreducible k-points. The sums over the Fermi surface are at 300 K, without spin–orbit coupling. The plasma frequency is Drude's, unscreened. All electrons are taken to have one mean free path λ, which isn't calculated. Correlations that make electrons heavier are left out."], "values": {"plasma_frequency_eV": 3.91, "rms_fermi_velocity_1e5_m_per_s": 3.4, "resistivity_times_mean_free_path_1e-16_ohm_m2": 12.5, "lowest_plasma_frequency_eV": 3.29, "highest_plasma_frequency_eV": 4.6, "resistivity_times_mean_free_path_along_best_axis_1e-16_ohm_m2": 9.54, "resistivity_times_mean_free_path_along_worst_axis_1e-16_ohm_m2": 16.2}, "structure": {"cell": {"a": 3.6, "b": 4.998, "c": 11.218}, "sites": [["Ni", "2a", 0, 0, 0], ["Ni", "8l", 0, 0.2502, 0.3841], ["Ge", "2d", 0.5, 0, 0.5], ["As", "4i", 0, 0, 0.2093]], "relaxed_in": "r²SCAN", "starting_structure": "a calculated one from the Alexandria database"}, "ground_state": {"method": "r²SCAN", "program": "dft", "energy_above_hull_meV_per_atom": 58, "magnetic_order": "none"}, "notes_on_the_results": {"notes": ["The plasma frequency is 4.60 eV along a, 3.73 along c and 3.29 along b, with a root mean square of 3.91. On their own k-mesh, these sums have 0.64 states per eV and atom at the Fermi level.", "The resistivity times λ is 9.54 × 10⁻¹⁶ Ω m² along a, 13.6 along c and 16.2 along b, with a harmonic mean of 12.5."]}, "run_times": {"this_property": ["r²SCAN single point with band energies (8 atoms, 480 k-points, bands at 162 k-points): 23 s on 4 vCPUs (AMD EPYC).", "r²SCAN single point with band energies, 4 runs (8 atoms, 480 k-points): from 10 s (bands at 322 k-points) to 15 s (bands at 320 k-points) on 16 vCPUs (AMD EPYC), summing to 51 s.", "BoltzTraP2, band interpolation and Boltzmann transport, 3 runs (8 atoms, 5 bands): from 6 s (162 irreducible k-points) to 9 s (903 irreducible k-points) on 4 vCPUs (AMD EPYC), summing to 21 s.", "Together these used 17 vCPU-minutes."]}}